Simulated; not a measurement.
{"formula": "Mg3AgAu", "space_group": "Pm-3m", "property": "plasma frequency and Fermi velocity", "method": {"name": "r²SCAN", "program": "The DFT code and BoltzTraP2 26.3.1", "known_error": "In our tests on 28 metals, its plasma frequencies missed the measured ones by 13% in the median and were mostly too high, most of all in the magnets Fe and FeSn, at 1.7 and 2.6 times the measured."}, "notes": ["BoltzTraP2 interpolated the bands from 489 irreducible k-points. The sums over the Fermi surface are at 300 K, without spin–orbit coupling. The plasma frequency is Drude's, unscreened. All electrons are taken to have one mean free path λ, which isn't calculated. Correlations that make electrons heavier are left out."], "values": {"plasma_frequency_eV": 6.73, "rms_fermi_velocity_1e5_m_per_s": 10.3, "resistivity_times_mean_free_path_1e-16_ohm_m2": 11.6}, "structure": {"cell": {"a": 6.579}, "sites": [["Mg", "1a", 0, 0, 0], ["Mg", "8g", 0.2644, 0.2644, 0.2644], ["Ag", "3d", 0.5, 0, 0], ["Au", "3c", 0, 0.5, 0.5]], "relaxed_in": "r²SCAN", "starting_structure": "a calculated one from the Alexandria database"}, "ground_state": {"method": "r²SCAN", "program": "dft", "energy_above_hull_meV_per_atom": 48, "magnetic_order": "none"}, "notes_on_the_results": {"notes": ["On their own k-mesh, these sums have 0.31 states per eV and atom at the Fermi level."]}, "run_times": {"this_property": ["r²SCAN single point with band energies (15 atoms, 256 k-points, bands at 19 k-points): 40 s on 4 vCPUs (Intel Xeon).", "r²SCAN single point with band energies, 8 runs (15 atoms, 256 k-points): from 10 s (bands at 40 k-points) to 66 s (bands at 320 k-points) on 16 vCPUs (Intel Xeon), summing to 4.3 min.", "BoltzTraP2, band interpolation and Boltzmann transport, 5 runs (15 atoms, 7 bands): from 11 s (85 irreducible k-points) to 17 s (489 irreducible k-points) on 4 vCPUs (AMD EPYC), summing to 70 s.", "Together these used 76 vCPU-minutes."]}}